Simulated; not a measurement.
{"formula": "Rb3TlS3", "space_group": "C2/m", "property": "spin–orbit splittings at the band edges", "method": {"name": "r²SCAN with spin–orbit coupling", "program": "dft", "known_error": "In our tests on 11 semiconductors with no atom heavier than tellurium, r²SCAN's split-off energies were typically 5% under the measured ones (in Carrier and Wei, arXiv:cond-mat/0403409), while its gaps are usually too narrow, and its spin splittings have had only one test against measurement (Sakano et al., arXiv:1205.3005)."}, "notes": ["The bands, and so the gap, were made self-consistent with spin–orbit coupling, with no atom moved.", "The crystal has an inversion, which with time reversal keeps every level twofold, so no band's spins are split.", "Coordinates of k are in the reciprocal axes of the conventional cell.", "The remaining notes are on the crystal's structure and ground state.", "The gap in r²SCAN+rVV10 is typically 20 to 30% too narrow, by our tests."], "values": {"r²SCAN_gap_without_the_coupling_eV": 2.26, "r²SCAN_gap_with_the_coupling_eV": 2.26, "valence_top_at": "near k = (0, 0.33, 0)", "conduction_bottom_at": "Γ", "valence_spin_splitting_meV": 0, "valence_spin_splitting_coefficient_α_eV_Å": 0, "conduction_spin_splitting_meV": 0, "conduction_spin_splitting_coefficient_α_eV_Å": 0}, "structure": {"cell": {"a": 9.038, "b": 13.57, "c": 7.864, "beta": 100.51}, "sites": [["Rb", "4g", 0, 0.1748, 0], ["Rb", "4h", 0, 0.2387, 0.5], ["Rb", "4i", 0.3894, 0, 0.147], ["Tl", "4i", 0.1849, 0, 0.6484], ["S", "4i", 0.0994, 0, 0.3145], ["S", "8j", 0.1942, 0.3474, 0.2201]], "relaxed_in": "r²SCAN+rVV10", "starting_structure": "a calculated one from the Open Quantum Materials Database"}, "ground_state": {"method": "r²SCAN+rVV10", "program": "dft", "energy_above_hull_meV_per_atom": 0, "magnetic_order": "none"}, "notes_on_the_results": {"notes": ["Without the coupling, neither edge is a threefold level that lies clear of the other bands, so no split-off energy is given."]}, "run_times": {"this_property": ["r²SCAN single point (14 atoms, 3×3×3 k-mesh): 11 s on 4 vCPUs (Intel Xeon).", "r²SCAN single point (14 atoms, 96 k-points): 10 s on 16 vCPUs (AMD EPYC).", "r²SCAN single point with band energies, 2 runs (14 atoms, 3×3×3 k-mesh): 6 s (bands at 35 k-points) and 7 s (bands at 69 k-points) on 16 vCPUs (AMD EPYC).", "r²SCAN+SOC single point with band energies (14 atoms, 3×3×3 k-mesh, with a search for the band edges over many further k-points): 12 s on 16 vCPUs (Intel Xeon).", "Together these used 10 vCPU-minutes."]}}